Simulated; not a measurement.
{"material": "amorphous SiO₂/largely crystalline HfO₂ with an oxide layer of 50% Po and 50% Zr", "family": "dipole layers between amorphous silica and largely crystalline hafnia", "design": {"dopant": "Zr", "codopant": "Po", "share": 50}, "added_cations_1e14_per_cm2": {"Po": 3.63, "Zr": 3.63}, "method": "Learned potentials made this structure. NEP89 quenched the two films, and PET-MAD relaxed them, and then, with every mass set to 25 u, melted the middle of the stack at 5000 K, held it at 3200 K for 4.5 ps, cooled it to 1400 K in 9 ps and then to 100 K, and relaxed it. r²SCAN at 500 eV (PAW, Γ point, dipole correction) then relaxed it for up to 12 steps, towards 0.12 eV/Å. Atoms tagged 0 stayed where the potentials put them, and those tagged 2 moved as one body. The undoped stacks' and crystalline oxides' values were calculated beforehand in the DFT code, with the same PAW files. A threshold shift is the vacuum step of a blank, which is the same stack with a layer of HfO₂, less this stack's.", "check_against_measurements": "This method missed its check: for six elements, differences between mean shifts were 0.32 V off, where 0.25 was allowed and predicting no change gives 0.44. That supports a large change's direction, and not its size. The other quantities are unchecked. No measured shift was compared for Po. No measured shift was compared for Zr.", "limits": "There is no silicon channel, gate metal or fixed charge, and the layer was put at the interface by hand. The potentials have no explicit long-range electrostatics. PET-MAD's energies favour large dipoles more than r²SCAN's do, so it probably exaggerates differences between layers. The slab's free faces can set its gap. The melt's height is fixed by an assumed volume for each oxide, which the added thickness mostly repeats.", "note": "This is one small glass. Its step scatters from glass to glass by 0.6 to 1.2 V, depending on the layer, so only the mean of many is a prediction. A state's shares are as the DFT code divides it among the atoms, and another division would give other shares.", "zero_of_the_shifts": "The blank only adds HfO₂ to HfO₂, which should shift nothing, yet its vacuum step lies 0.26 ± 0.05 V from that of the stack with no layer, for an unknown cause. So the zero of these shifts is unsure by about that much, and those from the blank were mostly more negative than the measured ones.", "threshold_shift_of_all_cells_V": {"mean": -0.656, "standard_error": 0.065, "cells": 125, "mean_from_the_stack_with_no_layer": -0.385}, "r2SCAN": {"vacuum_step_hafnia_less_silica_eV": -0.951, "slab_gap_eV": 3.448, "highest_filled_state_shares": {"O": 0.93, "Si": 0.0, "Hf": 0.07, "Po": 0.0, "Zr": 0.0}, "lowest_empty_state_shares": {"O": 0.46, "Si": 0.03, "Hf": 0.01, "Po": 0.44, "Zr": 0.06}, "threshold_shift_V": -0.976, "largest_force_left_eV_per_angstrom": 1.166, "dopants": {"Po": {"effective_coordination_number": 3.91, "oxygen_bond_angstrom": 2.084, "share_of_its_oxygens_on_Si": 0.53, "share_of_its_oxygens_on_Hf": 0.47}, "Zr": {"effective_coordination_number": 5.34, "oxygen_bond_angstrom": 2.093, "share_of_its_oxygens_on_Si": 0.26, "share_of_its_oxygens_on_Hf": 0.74}}, "Si_O_Si_bridges": 41, "oxygens_on_one_Si": 14, "O_O_bonds": 0}, "structure_from_the_learned_potentials": {"cell_angstrom": [10.5, 10.5, 29.0], "elements": "O O O O Si O O Si Si Si O O Si O O O O Si Si O O O O O Si Si O Si O O O O O Si Si Si O Si Si Si Si O O O O O O Si O O O O O O O O O O Si Si Si O O Si O O Si O O O Si O O O O O Hf O O Hf O O O O Hf O O O O O O O Hf O Hf O Hf O O Hf O O Hf Hf Hf Hf O Hf Hf O O Hf O O Hf O O O O O O Hf Hf O Hf O O O O O Hf Hf Hf O O Hf O Hf O O Hf O O O O O Po O O Po Zr O O Zr Zr O O O O Po O O O O O Zr Po O", "tags": "101101000001100010010001011001010111111110001101100101011110111010010001211112222122122111112211122211121112211212122121211121121212222212211222111111111111111111111111", "positions_angstrom": [[2.413, 6.826, 10.02], [8.428, 9.501, 7.223], [1.082, 2.627, 9.519], [9.078, 5.907, 12.392], [6.46, 1.243, 5.746], [7.035, 4.484, 13.227], [7.334, 5.438, 5.463], [0.918, 10.482, 6.26], [5.293, 10.36, 7.991], [8.407, 6.592, 5.922], [3.147, 2.494, 5.829], [0.256, 3.846, 12.082], [4.222, 5.652, 17.132], [2.041, 4.934, 5.8], [6.105, 4.55, 7.713], [6.341, 0.931, 7.339], [5.246, 10.478, 9.594], [0.314, 2.493, 8.073], [7.405, 8.448, 7.918], [2.418, 9.417, 9.756], [0.814, 1.424, 6.983], [8.409, 8.034, 5.091], [5.873, 8.886, 7.53], [4.726, 5.099, 10.03], [0.693, 5.272, 6.667], [6.276, 7.877, 10.694], [7.975, 0.184, 9.996], [3.574, 0.929, 5.875], [9.287, 2.164, 8.466], [5.173, 2.625, 9.316], [3.861, 0.274, 7.35], [1.792, 1.758, 12.003], [2.281, 0.068, 5.362], [0.9, 9.465, 9.091], [2.637, 6.903, 12.972], [0.003, 5.432, 11.843], [6.659, 6.51, 11.479], [0.932, 6.656, 9.395], [9.24, 1.197, 9.815], [7.484, 5.963, 12.758], [3.172, 8.17, 10.513], [7.872, 6.982, 7.414], [10.147, 10.115, 5.312], [5.003, 0.852, 5.076], [6.533, 9.099, 11.738], [0.172, 8.082, 9.534], [0.218, 3.897, 7.332], [7.325, 10.47, 11.473], [0.886, 6.987, 17.363], [9.927, 5.966, 5.896], [1.153, 6.205, 7.895], [4.731, 7.924, 10.224], [7.592, 0.254, 5.086], [2.926, 8.272, 12.127], [3.555, 4.084, 7.84], [9.252, 2.065, 11.174], [3.748, 5.819, 12.474], [4.717, 3.354, 12.025], [1.322, 3.01, 11.093], [6.264, 4.364, 6.081], [3.961, 4.632, 11.401], [0.044, 0.188, 9.67], [0.056, 5.606, 10.24], [4.898, 4.13, 8.754], [0.803, 9.683, 13.572], [6.743, 2.852, 5.632], [3.355, 4.049, 6.214], [2.511, 4.093, 10.919], [0.94, 9.397, 7.464], [4.732, 4.597, 5.526], [8.635, 9.6, 5.614], [7.331, 8.145, 9.509], [4.527, 9.562, 22.108], [8.513, 9.327, 15.306], [3.297, 0.966, 20.254], [5.871, 2.668, 19.518], [9.784, 0.781, 18.691], [7.296, 0.816, 23.868], [1.998, 9.56, 21.902], [0.756, 2.562, 23.49], [7.296, 7.818, 23.88], [6.423, 1.293, 11.831], [7.296, 4.311, 23.874], [4.852, 4.316, 23.916], [4.873, 8.436, 17.988], [4.852, 7.81, 23.919], [4.531, 2.564, 22.103], [8.721, 7.783, 20.32], [8.513, 0.542, 20.222], [8.019, 4.625, 19.265], [3.029, 4.304, 20.18], [6.18, 7.618, 19.18], [6.001, 2.563, 23.497], [9.774, 9.562, 22.111], [6.868, 3.772, 15.097], [4.916, 3.618, 15.141], [4.756, 1.248, 18.784], [4.854, 0.815, 23.919], [7.247, 6.071, 21.919], [5.999, 9.562, 23.5], [0.075, 0.327, 16.712], [2.834, 7.902, 20.313], [10.164, 2.536, 16.163], [0.751, 6.063, 23.493], [1.863, 2.55, 19.625], [2.031, 9.711, 19.758], [0.351, 9.261, 18.784], [3.413, 7.812, 22.388], [5.995, 6.063, 23.5], [0.819, 0.884, 20.071], [8.963, 3.497, 14.731], [8.66, 7.814, 22.401], [5.83, 10.12, 18.976], [7.246, 9.564, 21.915], [9.423, 5.648, 18.259], [4.53, 6.064, 22.1], [10.108, 4.316, 23.921], [2.96, 4.874, 16.467], [2.049, 7.816, 23.866], [1.108, 6.354, 12.606], [9.776, 6.066, 22.107], [3.59, 2.475, 15.974], [7.535, 9.19, 19.769], [10.383, 7.665, 15.173], [3.416, 4.314, 22.385], [6.136, 9.076, 16.496], [7.186, 1.657, 14.678], [2.002, 2.565, 21.902], [3.382, 0.962, 14.692], [2.049, 4.309, 23.859], [2.174, 6.074, 19.768], [3.418, 0.813, 22.385], [8.664, 4.315, 22.4], [10.109, 0.814, 23.919], [9.778, 2.566, 22.107], [0.754, 9.56, 23.492], [3.35, 9.756, 18.249], [8.666, 0.814, 22.397], [2.049, 0.81, 23.856], [8.441, 1.822, 17.167], [10.062, 8.833, 16.939], [2.0, 6.069, 21.906], [10.107, 7.811, 23.924], [7.251, 2.568, 21.913], [10.141, 4.57, 16.795], [10.116, 1.41, 14.263], [9.525, 8.743, 13.561], [7.322, 5.316, 16.211], [8.664, 7.299, 17.344], [4.59, 1.549, 10.931], [1.604, 1.013, 13.88], [5.34, 1.374, 16.821], [0.396, 5.355, 19.537], [7.149, 0.447, 16.344], [8.685, 2.146, 13.186], [3.092, 2.293, 18.018], [5.228, 4.546, 17.783], [3.61, 6.588, 18.331], [2.648, 7.094, 14.563], [1.167, 5.935, 15.622], [0.306, 2.573, 18.31], [7.391, 7.076, 13.947], [5.079, 6.843, 16.409], [1.58, 2.638, 15.375], [8.451, 0.038, 12.665], [7.136, 7.28, 15.947], [6.055, 4.668, 19.68], [8.403, 9.808, 17.917]]}, "structure_after_r2SCAN": {"cell_angstrom": [10.5, 10.5, 29.0], "elements": "O O O O Si O O Si Si Si O O Si O O O O Si Si O O O O O Si Si O Si O O O O O Si Si Si O Si Si Si Si O O O O O O Si O O O O O O O O O O Si Si Si O O Si O O Si O O O Si O O O O O Hf O O Hf O O O O Hf O O O O O O O Hf O Hf O Hf O O Hf O O Hf Hf Hf Hf O Hf Hf O O Hf O O Hf O O O O O O Hf Hf O Hf O O O O O Hf Hf Hf O O Hf O Hf O O Hf O O O O O Po O O Po Zr O O Zr Zr O O O O Po O O O O O Zr Po O", "tags": "101101000001100010010001011001010111111110001101100101011110111010010001211112222122122111112211122211121112211212122121211121121212222212211222111111111111111111111111", "positions_angstrom": [[2.509, 6.861, 9.94], [8.428, 9.501, 7.223], [1.126, 2.667, 9.473], [9.183, 5.876, 12.407], [6.46, 1.243, 5.746], [7.141, 4.374, 13.252], [7.334, 5.438, 5.463], [0.918, 10.482, 6.26], [5.293, 10.36, 7.991], [8.407, 6.592, 5.922], [3.147, 2.494, 5.829], [0.398, 3.863, 12.059], [4.379, 5.726, 17.162], [2.041, 4.934, 5.8], [6.105, 4.55, 7.713], [6.341, 0.931, 7.339], [5.246, 10.486, 9.593], [0.314, 2.493, 8.073], [7.405, 8.448, 7.918], [2.503, 9.45, 9.694], [0.814, 1.424, 6.983], [8.409, 8.034, 5.091], [5.873, 8.886, 7.53], [4.825, 5.122, 10.019], [0.693, 5.272, 6.667], [6.369, 7.846, 10.722], [8.04, 0.161, 9.974], [3.574, 0.929, 5.875], [9.287, 2.164, 8.466], [5.123, 2.622, 9.321], [3.861, 0.274, 7.35], [1.94, 1.783, 11.843], [2.281, 0.068, 5.362], [0.96, 9.493, 9.09], [2.761, 6.984, 12.937], [0.123, 5.45, 11.867], [6.766, 6.484, 11.516], [1.001, 6.686, 9.389], [9.275, 1.206, 9.806], [7.586, 5.848, 12.776], [3.267, 8.199, 10.44], [7.872, 6.982, 7.414], [10.147, 10.115, 5.312], [5.003, 0.852, 5.076], [6.634, 9.092, 11.742], [0.25, 8.114, 9.573], [0.218, 3.897, 7.332], [7.403, 10.475, 11.458], [1.237, 7.344, 17.299], [9.927, 5.966, 5.896], [1.153, 6.205, 7.895], [4.833, 7.906, 10.227], [7.592, 0.254, 5.086], [2.995, 8.325, 12.041], [3.555, 4.084, 7.84], [9.269, 2.129, 11.122], [3.834, 5.866, 12.431], [4.742, 3.369, 12.03], [1.422, 3.07, 11.017], [6.264, 4.364, 6.081], [4.041, 4.662, 11.38], [0.108, 0.225, 9.672], [0.161, 5.647, 10.27], [4.898, 4.13, 8.754], [0.849, 9.822, 13.498], [6.743, 2.852, 5.632], [3.355, 4.049, 6.214], [2.6, 4.155, 10.834], [0.94, 9.397, 7.464], [4.732, 4.597, 5.526], [8.635, 9.6, 5.614], [7.39, 8.134, 9.511], [4.395, 9.988, 21.822], [8.617, 9.407, 15.19], [3.228, 1.354, 19.962], [5.868, 2.436, 19.316], [9.741, 1.093, 18.476], [7.164, 1.242, 23.582], [1.866, 9.986, 21.616], [0.624, 2.988, 23.204], [7.163, 8.244, 23.594], [6.52, 1.312, 11.789], [7.163, 4.737, 23.588], [4.72, 4.742, 23.631], [4.864, 8.603, 17.651], [4.72, 8.236, 23.633], [4.399, 2.99, 21.817], [8.616, 8.275, 20.064], [8.418, 0.971, 19.94], [8.031, 4.668, 19.47], [2.9, 4.677, 19.879], [6.052, 8.127, 19.03], [5.869, 2.989, 23.211], [9.642, 9.988, 21.825], [6.965, 3.703, 15.341], [5.041, 4.113, 14.978], [4.559, 1.349, 18.346], [4.722, 1.241, 23.633], [7.115, 6.497, 21.633], [5.867, 9.988, 23.214], [0.116, 0.576, 16.517], [2.722, 8.27, 20.021], [10.248, 2.757, 15.933], [0.618, 6.489, 23.207], [1.8, 2.944, 19.336], [2.002, 10.087, 19.531], [0.339, 9.575, 18.624], [3.28, 8.238, 22.102], [5.863, 6.489, 23.214], [0.766, 1.258, 19.813], [8.956, 3.657, 14.64], [8.528, 8.24, 22.115], [6.009, 10.498, 18.138], [7.113, 9.99, 21.629], [9.192, 5.581, 17.993], [4.398, 6.49, 21.814], [9.976, 4.742, 23.635], [3.084, 5.014, 16.466], [1.917, 8.242, 23.58], [1.217, 6.389, 12.637], [9.644, 6.492, 21.821], [3.678, 2.892, 15.682], [7.412, 9.613, 19.54], [10.52, 7.817, 15.097], [3.284, 4.74, 22.099], [6.183, 9.103, 16.094], [7.183, 1.724, 14.528], [1.87, 2.991, 21.616], [3.482, 1.335, 14.41], [1.917, 4.736, 23.573], [2.034, 6.455, 19.411], [3.285, 1.239, 22.099], [8.531, 4.741, 22.114], [9.977, 1.24, 23.634], [9.646, 2.992, 21.821], [0.622, 9.986, 23.206], [3.439, 10.058, 18.034], [8.534, 1.24, 22.111], [1.917, 1.236, 23.57], [8.368, 2.111, 16.891], [10.145, 9.046, 16.807], [1.867, 6.495, 21.62], [9.974, 8.237, 23.638], [7.119, 2.994, 21.627], [10.28, 4.837, 16.506], [10.157, 1.638, 14.075], [9.654, 8.876, 13.485], [7.561, 5.315, 16.458], [8.818, 7.427, 17.262], [4.654, 1.559, 10.961], [1.64, 1.2, 13.752], [5.36, 1.832, 16.475], [0.293, 5.568, 19.178], [7.101, 0.521, 16.259], [8.588, 2.294, 13.09], [3.018, 2.557, 17.677], [5.314, 4.616, 17.869], [3.724, 6.799, 18.204], [2.849, 7.268, 14.5], [1.353, 6.166, 15.61], [0.2, 2.892, 18.051], [7.51, 6.944, 13.981], [5.286, 6.836, 16.372], [1.633, 2.92, 15.14], [8.55, 0.076, 12.617], [7.265, 7.328, 15.895], [6.06, 4.342, 19.807], [8.457, 10.036, 17.689]]}, "run_times": ["melt and quench of 2 cells with the learned potential PET-MAD, 64 runs (168 atoms): 2,238 to 5,325 s each on 4 vCPUs (AMD EPYC, Intel Xeon).", "r²SCAN relaxation, 127 runs (168 atoms): 553 to 5,381 s each on 16 vCPUs (AMD EPYC, Intel Xeon).", "HSE06 single point, 4 runs (168 atoms): 785 to 1,457 s each on 16 vCPUs (AMD EPYC, Intel Xeon)."]}